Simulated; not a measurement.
{"formula": "VO(AsO4)", "space_group": "Pnma", "property": "quasiparticle band gap", "method": {"name": "G₀W₀ from r²SCAN with the DFT code's correction for the incomplete basis, without phonons or spin–orbit coupling, but for the values that name the coupling", "program": "The DFT code, with the basis correction from", "known_error": "In our tests on 28 compounds of Ti, V or Cr, G₀W₀ from r²SCAN with the basis correction and the self-energy's diagonal alone missed 9 measured band gaps by 0.3 eV on average (by 6% in the median) and by 0.9 at worst, and was too wide in 7 and too narrow in 2. It lay from 0.27 eV below to 2.61 eV above the 19 measured optical gaps, which excitons can lower, and differed from them by 32% in the median. Spin–orbit coupling was included in 24 of those tests."}, "notes": ["For the gap with spin–orbit coupling, each band edge is moved as the coupling moves it in r²SCAN.", "Excitons absorb light below this gap: by some tens of meV in a covalent semiconductor, by up to several tenths of an eV in an oxide, and by 1 to 4 eV where molecular ions or separate groups, such as NO₂⁻ or VO₄³⁻, hold them.", "Coordinates of k are in the reciprocal axes of the conventional cell."], "caution": "Some of these results are doubtful; see the notes after them.", "structure": {"cell": {"a": 7.812, "b": 6.337, "c": 7.328}, "sites": [["V", "4c", 0.1714, 0.25, 0.2364], ["As", "4c", 0.3805, 0.25, 0.6184], ["O", "4c", 0.0632, 0.25, 0.0027], ["O", "4c", 0.2016, 0.25, 0.4871], ["O", "4c", 0.3627, 0.25, 0.1696], ["O", "8d", 0.1207, 0.5401, 0.2572]], "relaxed_in": "r²SCAN", "starting_structure": "a calculated one from the Materials Cloud three-dimensional crystals database, as copied in the data set Massive Atomic Diversity"}, "values": {"band_gap_eV": 3.72, "gap_type": "direct, or nearly so", "valence_top_at": "Γ", "conduction_bottom_at": "Γ", "least_direct_gap_eV": 3.72, "numerical_error_eV": 0.25, "quasiparticle_weight_at_valence_top": 0.72, "quasiparticle_weight_at_conduction_bottom": 0.71, "gap_between_the_same_states_in_r²SCAN_eV": 2.28, "gap_between_the_same_states_with_bare_exchange_eV": 15.3, "band_gap_with_spin_orbit_eV": 3.72, "least_direct_gap_with_spin_orbit_eV": 3.72}, "ground_state": {"method": "r²SCAN", "program": "dft", "energy_above_hull_meV_per_atom": 0, "band_gap_eV": 2.26, "magnetic_order": "none"}, "notes_on_the_results": {"notes": ["Other k-points, in another valley or along a flat band, lie so near an edge in energy that whether the gap is direct is too close to tell. Taken at face value, the valence band is about as high at the zone-boundary point k = (0, 0, 0.5) as at Γ, and the conduction band is 0.04 eV higher at a point near k = (0.25, 0.2, 0) than at Γ.", "In r²SCAN the valence-band top is at a point near k = (0, 0, 0.4), where G₀W₀'s band is too near its own top to tell which is higher.", "On 16 k-points, with the screening and the empty bands cut off at 100 eV, G₀W₀'s gap is an unconverged 3.98 eV between the final edge states. Extrapolating the mesh, from 8 and 16 points, changes that by 0.00 eV. The DFT code's own correction for the incomplete basis, taken from two further runs on that finer mesh, one without it and one with it and with the program's own choice of bands and screening cutoff, changes it by −0.26 eV. The numerical error is about ±0.25 eV, mostly from the basis. The basis's share of that error isn't measured for this crystal, but is taken as 40% of the correction, and at least 0.25 eV.", "The compact d levels of V converge very slowly with the basis in GW, so where they form a band edge, the gap rests on the DFT code's correction for that basis, and may be off by a few tenths of an eV. Its accuracy isn't established for V, where the error may be larger.", "Spin–orbit coupling changes r²SCAN's gap by under 0.02 eV.", "As is usual, this G₀W₀ takes only the self-energy's diagonal, and linearises the quasiparticle equation. The weights Z are from the runs without the basis correction.", "The DFT code gives the quasiparticle levels and their correction for the basis, and our own scripts extrapolate them in k-points and interpolate them onto a denser mesh of k-points."]}, "run_times": {"this_property": ["G₀W₀@r²SCAN quasiparticle energies with their ground state (28 atoms, 8 k-points, 940 bands, 100 eV screening cutoff): 62 s on 4 vCPUs (Intel Xeon).", "G₀W₀@r²SCAN quasiparticle energies with their ground state (28 atoms, 16 k-points, 940 bands, 100 eV screening cutoff): 51 s on 16 vCPUs (AMD EPYC).", "r²SCAN single point with band energies, 2 runs (28 atoms, 36 k-points): 11 s (bands at 1 k-point) and 14 s (bands at 2 k-points) on 4 vCPUs (AMD EPYC).", "G₀W₀@r²SCAN quasiparticle energies without the basis correction, with their ground state (28 atoms, 16 k-points, 940 bands, 100 eV screening cutoff): 7.2 min on 4 vCPUs (Intel Xeon).", "G₀W₀@r²SCAN quasiparticle energies with the basis correction, with their ground state (28 atoms, 16 k-points, 628 bands, 101 eV screening cutoff): 6.8 min on 4 vCPUs (Intel Xeon).", "r²SCAN+SOC single point with band energies (28 atoms, 36 k-points, with a search for the band edges over many further k-points): 21 s on 16 vCPUs (AMD EPYC).", "Together these used 81 vCPU-minutes."]}}